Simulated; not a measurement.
{"formula": "CaY2In9", "space_group": "P4/mmm", "property": "Bader charges", "method": {"name": "r²SCAN, with Bader's analysis of the density", "program": "our DFT code", "known_error": "In our tests on over 100 crystals, our DFT code's and VASP's mean charges of an element differed by 0.01 e in the median, and by about 0.3 e at most, in perchlorates, where our DFT code's match a calculation with all the electrons."}, "notes": ["Sites are numbered by element in the order of the structure's list, and are given only where an element's atoms differ by 0.05 e or more.", "A Bader charge is not an oxidation state: in a salt it's usually smaller, and in an alloy it also counts how the atoms share the space.", "Our own script averages the atoms' charges, and gives any maximum of the density on a bond between two like atoms of a non-metal or metalloid to those atoms.", "Electrons between the atoms, as in an electride, count as an atom's unless the density has a maximum there."], "values": {"mean_charges_e": {"Ca": 1.28, "Y": 1.46, "In": -0.47}, "charges_of_unlike_sites_e": {"In1": -0.42, "In2": -0.51, "In3": -0.49, "In4": -0.45}, "mean_basin_volumes_Å3": {"Ca": 14.3, "Y": 17.4, "In": 27.7}}, "structure": {"cell": {"a": 4.63, "c": 13.91}, "sites": [["Ca", "1a", 0, 0, 0], ["Y", "2g", 0, 0, 0.3362], ["In", "1c", 0.5, 0.5, 0], ["In", "2e", 0, 0.5, 0.5], ["In", "2h", 0.5, 0.5, 0.3337], ["In", "4i", 0, 0.5, 0.168]], "relaxed_in": "r²SCAN", "starting_structure": "a calculated one from the Alexandria database"}, "ground_state": {"method": "r²SCAN", "program": "our DFT code", "energy_above_hull_meV_per_atom": 12, "magnetic_order": "none"}, "run_times": {"this_property": ["Our DFT code, r²SCAN single point with Bader charges (12 atoms, 288 k-points): 40 s on 4 vCPUs (AMD EPYC)."]}}